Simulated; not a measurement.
{"formula": "MgPd5Au2", "space_group": "I4/mmm", "property": "Mössbauer parameters", "of": {"nucleus": "197Au"}, "method": {"name": "r²SCAN", "program": "dft", "known_error": "Those of linear gold(I) were 11 to 38% too small, and those of square-planar gold(III) up to 1.9 mm/s off, most of all where the measured one is near zero."}, "notes": ["Spin–orbit coupling is left out, which can move the gradients at and beside Au. In our tests it moved some heavy elements' by next to nothing, and Bi's in Bi₂Se₃ by over half."], "structure": {"cell": {"a": 5.623, "c": 7.91}, "sites": [["Mg", "2a", 0, 0, 0], ["Pd", "2b", 0, 0, 0.5], ["Pd", "8f", 0.25, 0.25, 0.25], ["Au", "4c", 0, 0.5, 0]], "relaxed_in": "r²SCAN", "starting_structure": "a calculated one from the Alexandria database"}, "values": {"sites": {"Au": {"isomer_shift_mm_per_s": null, "quadrupole_splitting_mm_per_s": 1.42, "Vzz_1e21_V_per_m2": 13.2, "asymmetry": 0.29, "Vzz_axis": "at right angles to c (towards a neighbouring Mg)"}}}, "ground_state": {"method": "r²SCAN", "program": "dft", "energy_above_hull_meV_per_atom": 0, "magnetic_order": "none"}, "notes_on_the_results": {"notes": ["The parameters are for atoms at rest. Velocities are for the γ ray of 77.3 keV. The splitting has the sign of eQVzz, for the ground level's tabulated quadrupole moment Q of +547 mb (Stone, IAEA, INDC(NDS)-0833, 2021).", "At Au the isomer shift comes out as +1.71 mm/s.", "By Löwdin's projections in the DFT code, Au's d orbitals hold 9.74 electrons, and dxy + dx²−y² − (dxz + dyz)/2 − dz² is −0.01, with z along the axis of Vzz. These counts move charge from anions to cations, so they compare only between sites with like neighbours, and to about 0.03 electron. A positive imbalance makes Vzz more positive, but uneven p orbitals, which aren't counted, often outweigh it.", "The isomer shift is against a source in Pt, from the density at the nucleus by a straight line that is fitted to the measured shifts of 12 sites. It misses those by nearly a fifth of their range, so the shift isn't given as a value."]}, "run_times": {"this_property": ["r²SCAN single point with electric field gradients (8 atoms, 15×15×15 k-mesh): 50 s on 4 vCPUs (Intel Xeon).", "r²SCAN single point with electric field gradients on a coarser k-mesh as a check (8 atoms, 1,536 k-points): 23 s on 4 vCPUs (Intel Xeon).", "r²SCAN single point (8 atoms, 9×9×9 k-mesh): 20 s on 4 vCPUs (AMD EPYC).", "Together these used 6.2 vCPU-minutes."]}}